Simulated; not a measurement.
{"material": "amorphous SiO₂/largely crystalline HfO₂ with an oxide layer of 50% Ag and 50% Mg", "family": "dipole layers between amorphous silica and largely crystalline hafnia", "design": {"dopant": "Mg", "codopant": "Ag", "share": 50}, "added_cations_1e14_per_cm2": {"Ag": 3.63, "Mg": 3.63}, "method": "Learned potentials made this structure. NEP89 quenched the two films, and PET-MAD relaxed them, and then, with every mass set to 25 u, melted the middle of the stack at 5000 K, held it at 3200 K for 4.5 ps, cooled it to 1400 K in 9 ps and then to 100 K, and relaxed it. r²SCAN at 500 eV (PAW, Γ point, dipole correction) then relaxed it for up to 12 steps, towards 0.12 eV/Å. Atoms tagged 0 stayed where the potentials put them, and those tagged 2 moved as one body. The undoped stacks' and crystalline oxides' values were calculated beforehand in the DFT code, with the same PAW files. A threshold shift is the vacuum step of a blank, which is the same stack with a layer of HfO₂, less this stack's.", "check_against_measurements": "This method missed its check: for six elements, differences between mean shifts were 0.32 V off, where 0.25 was allowed and predicting no change gives 0.44. That supports a large change's direction, and not its size. The other quantities are unchecked. No measured shift was compared for Ag.", "limits": "There is no silicon channel, gate metal or fixed charge, and the layer was put at the interface by hand. The potentials have no explicit long-range electrostatics. PET-MAD's energies favour large dipoles more than r²SCAN's do, so it probably exaggerates differences between layers. The slab's free faces can set its gap. The melt's height is fixed by an assumed volume for each oxide, which the added thickness mostly repeats.", "note": "This is one small glass. Its step scatters from glass to glass by 0.6 to 1.2 V, depending on the layer, so only the mean of many is a prediction. A state's shares are as the DFT code divides it among the atoms, and another division would give other shares.", "zero_of_the_shifts": "The blank only adds HfO₂ to HfO₂, which should shift nothing, yet its vacuum step lies 0.26 ± 0.05 V from that of the stack with no layer, for an unknown cause. So the zero of these shifts is unsure by about that much, and those from the blank were mostly more negative than the measured ones.", "threshold_shift_of_all_cells_V": {"mean": -0.776, "standard_error": 0.081, "cells": 123, "mean_from_the_stack_with_no_layer": -0.506}, "r2SCAN": {"vacuum_step_hafnia_less_silica_eV": -1.631, "slab_gap_eV": 2.57, "highest_filled_state_shares": {"O": 0.33, "Si": 0.03, "Hf": 0.0, "Mg": 0.0, "Ag": 0.64}, "lowest_empty_state_shares": {"O": 0.5, "Si": 0.02, "Hf": 0.19, "Mg": 0.02, "Ag": 0.27}, "threshold_shift_V": 0.138, "largest_force_left_eV_per_angstrom": 0.109, "dopants": {"Ag": {"effective_coordination_number": 2.29, "oxygen_bond_angstrom": 2.149, "share_of_its_oxygens_on_Si": 0.62, "share_of_its_oxygens_on_Hf": 0.38}, "Mg": {"effective_coordination_number": 4.61, "oxygen_bond_angstrom": 2.043, "share_of_its_oxygens_on_Si": 0.35, "share_of_its_oxygens_on_Hf": 0.65}}, "Si_O_Si_bridges": 45, "oxygens_on_one_Si": 7, "O_O_bonds": 0}, "HSE06_on_that_structure": {"vacuum_step_hafnia_less_silica_eV": -1.754, "slab_gap_eV": 3.632}, "structure_from_the_learned_potentials": {"cell_angstrom": [10.5, 10.5, 28.0], "elements": "O Si Si O O Si Si O O Si O O Si O O O O O Si O O O O O O O O O Si O O Si O O O Si Si O O O Si O O O Si O O Si O O Si Si Si O Si O O O O Si O O Si Si Si O Si Si O O O O Hf Hf O Hf Hf O O O Hf Hf O O O O O O O O O O Hf O O O Hf Hf Hf O O O O O O Hf O Hf O O O O O O O O O Hf Hf Hf O O O Hf O O O Hf O O Hf Hf Hf O O Hf O O Hf O O Hf O Hf Mg Ag Ag O Mg O O Mg O Ag O Ag Mg O", "tags": "10001011111010010011000010101010111011110000100001011100011010100010011012111211221212221212222112122111222112121122222121111112121121222211112211111111111111", "positions_angstrom": [[10.139, 10.484, 9.948], [2.773, 7.508, 5.959], [5.548, 6.995, 6.763], [3.584, 1.217, 7.704], [2.183, 2.12, 9.978], [3.217, 6.475, 8.469], [10.076, 5.004, 10.493], [0.683, 2.345, 12.423], [3.765, 0.05, 10.106], [4.315, 10.067, 11.561], [7.603, 2.576, 9.134], [2.497, 7.604, 7.558], [9.774, 2.117, 13.163], [8.548, 8.969, 5.801], [0.393, 4.509, 6.538], [0.136, 9.027, 12.095], [6.854, 7.806, 7.275], [10.115, 5.268, 8.9], [3.547, 1.47, 9.339], [3.932, 8.534, 11.823], [9.142, 8.653, 8.371], [6.147, 5.694, 6.001], [2.276, 0.732, 5.572], [8.913, 0.657, 7.338], [0.987, 4.315, 10.831], [10.33, 0.14, 5.194], [9.182, 0.803, 12.41], [8.212, 4.478, 7.245], [9.561, 10.06, 11.441], [4.796, 1.503, 5.422], [8.852, 4.083, 10.997], [2.027, 4.667, 6.491], [3.134, 6.632, 10.044], [6.034, 8.356, 9.954], [4.837, 2.413, 9.76], [0.05, 9.358, 8.792], [6.126, 3.3, 9.266], [3.924, 0.488, 12.825], [5.958, 10.356, 11.662], [1.825, 7.143, 12.127], [6.69, 4.342, 6.702], [7.545, 0.778, 5.078], [4.416, 7.71, 5.807], [2.776, 3.269, 6.082], [6.888, 9.51, 10.557], [5.593, 3.934, 7.844], [2.401, 5.958, 5.523], [9.656, 5.201, 7.353], [9.346, 6.672, 6.742], [8.242, 9.131, 11.382], [8.824, 0.057, 5.806], [1.795, 3.006, 11.352], [0.587, 7.699, 11.25], [0.846, 8.249, 9.723], [1.202, 10.078, 5.899], [2.55, 5.073, 7.979], [4.798, 6.534, 8.123], [10.001, 6.485, 11.205], [3.11, 3.284, 12.144], [6.364, 1.635, 5.835], [6.347, 4.361, 10.471], [6.475, 1.238, 7.417], [7.506, 3.994, 11.983], [3.366, 1.736, 6.188], [7.773, 1.135, 8.4], [0.888, 9.844, 7.489], [3.365, 7.034, 11.597], [8.456, 7.984, 7.067], [6.737, 3.186, 5.59], [4.261, 5.927, 12.303], [7.448, 0.081, 9.511], [1.851, 8.677, 5.306], [3.34, 0.83, 17.567], [4.681, 2.154, 22.496], [6.506, 4.376, 19.066], [6.417, 5.383, 17.371], [8.267, 8.71, 18.664], [2.93, 1.005, 22.921], [0.128, 2.101, 17.8], [8.055, 6.798, 18.007], [2.928, 10.071, 21.393], [6.433, 10.069, 21.392], [1.238, 4.935, 17.292], [4.68, 3.406, 20.915], [2.351, 1.576, 15.992], [6.432, 8.697, 22.862], [9.931, 8.696, 22.873], [8.191, 8.658, 20.91], [0.131, 7.674, 17.752], [2.928, 6.258, 22.922], [6.465, 9.56, 19.199], [4.68, 0.682, 21.106], [9.928, 4.816, 21.398], [8.18, 5.934, 21.102], [6.431, 1.004, 22.92], [6.484, 4.465, 15.493], [3.087, 5.925, 17.522], [4.68, 7.404, 22.493], [1.28, 8.874, 18.887], [1.172, 8.658, 20.91], [8.183, 3.408, 20.913], [4.719, 9.794, 17.101], [3.045, 10.0, 19.252], [5.124, 1.725, 17.799], [1.179, 0.685, 21.104], [2.927, 4.817, 21.4], [4.679, 5.931, 21.107], [1.232, 3.475, 18.79], [2.881, 4.762, 19.29], [6.432, 3.446, 22.868], [1.494, 9.886, 17.174], [8.182, 0.685, 21.101], [2.786, 2.223, 18.825], [8.476, 4.407, 16.902], [1.179, 3.407, 20.917], [2.926, 8.697, 22.861], [6.43, 6.256, 22.92], [8.182, 2.152, 22.495], [6.43, 4.818, 21.397], [0.847, 8.119, 15.812], [4.681, 8.656, 20.91], [0.405, 9.821, 14.879], [9.929, 9.719, 19.291], [7.804, 3.009, 15.436], [8.015, 9.705, 17.018], [7.764, 2.054, 17.255], [6.575, 1.357, 15.034], [8.182, 7.404, 22.493], [10.053, 6.636, 15.512], [9.926, 3.444, 22.871], [6.505, 0.532, 16.888], [0.525, 0.995, 16.179], [1.177, 7.405, 22.494], [9.923, 4.589, 19.208], [9.927, 6.252, 22.922], [9.93, 10.066, 21.395], [9.93, 1.001, 22.922], [1.178, 5.933, 21.106], [4.643, 8.61, 18.746], [4.512, 4.603, 17.2], [7.277, 5.45, 12.664], [9.825, 5.765, 17.392], [2.93, 3.447, 22.872], [1.179, 2.151, 22.499], [5.719, 1.288, 13.196], [5.128, 5.519, 14.224], [2.099, 10.416, 13.71], [8.572, 3.254, 13.288], [4.55, 3.358, 18.876], [2.827, 7.516, 18.788], [5.205, 6.984, 17.775], [8.288, 3.304, 18.802], [6.276, 2.98, 12.464], [8.762, 6.194, 13.928], [2.522, 7.157, 15.977], [6.627, 6.797, 11.167], [4.73, 4.074, 11.706], [9.83, 1.984, 14.818]]}, "structure_after_r2SCAN": {"cell_angstrom": [10.5, 10.5, 28.0], "elements": "O Si Si O O Si Si O O Si O O Si O O O O O Si O O O O O O O O O Si O O Si O O O Si Si O O O Si O O O Si O O Si O O Si Si Si O Si O O O O Si O O Si Si Si O Si Si O O O O Hf Hf O Hf Hf O O O Hf Hf O O O O O O O O O O Hf O O O Hf Hf Hf O O O O O O Hf O Hf O O O O O O O O O Hf Hf Hf O O O Hf O O O Hf O O Hf Hf Hf O O Hf O O Hf O O Hf O Hf Mg Ag Ag O Mg O O Mg O Ag O Ag Mg O", "tags": "10001011111010010011000010101010111011110000100001011100011010100010011012111211221212221212222112122111222112121122222121111112121121222211112211111111111111", "positions_angstrom": [[10.178, 10.486, 9.939], [2.773, 7.508, 5.959], [5.548, 6.995, 6.763], [3.584, 1.217, 7.704], [2.234, 2.12, 9.915], [3.217, 6.475, 8.469], [10.123, 4.992, 10.477], [0.778, 2.233, 12.279], [3.816, 0.034, 10.085], [4.393, 10.049, 11.523], [7.625, 2.578, 9.12], [2.497, 7.604, 7.558], [9.895, 2.054, 13.054], [8.548, 8.969, 5.801], [0.393, 4.509, 6.538], [0.177, 9.002, 12.074], [6.854, 7.806, 7.275], [10.115, 5.268, 8.9], [3.6, 1.456, 9.322], [3.979, 8.529, 11.816], [9.142, 8.653, 8.371], [6.147, 5.694, 6.001], [2.276, 0.732, 5.572], [8.913, 0.657, 7.338], [1.034, 4.304, 10.806], [10.33, 0.14, 5.194], [9.212, 0.757, 12.365], [8.212, 4.478, 7.245], [9.597, 10.014, 11.41], [4.796, 1.503, 5.422], [8.896, 4.064, 10.938], [2.027, 4.667, 6.491], [3.153, 6.617, 10.051], [6.054, 8.353, 9.889], [4.89, 2.386, 9.755], [0.05, 9.358, 8.792], [6.15, 3.299, 9.256], [4.039, 0.499, 12.778], [6.036, 10.3, 11.633], [1.875, 7.149, 12.134], [6.69, 4.342, 6.702], [7.545, 0.778, 5.078], [4.416, 7.71, 5.807], [2.776, 3.269, 6.082], [6.944, 9.462, 10.515], [5.593, 3.934, 7.844], [2.401, 5.958, 5.523], [9.656, 5.201, 7.353], [9.346, 6.672, 6.742], [8.3, 9.064, 11.321], [8.824, 0.057, 5.806], [1.866, 2.997, 11.278], [0.637, 7.681, 11.231], [0.858, 8.232, 9.703], [1.202, 10.078, 5.899], [2.55, 5.073, 7.979], [4.798, 6.534, 8.123], [10.061, 6.459, 11.212], [3.162, 3.297, 12.087], [6.364, 1.635, 5.835], [6.382, 4.361, 10.458], [6.475, 1.238, 7.417], [7.579, 3.989, 11.945], [3.366, 1.736, 6.188], [7.773, 1.135, 8.4], [0.888, 9.844, 7.489], [3.416, 7.025, 11.598], [8.456, 7.984, 7.067], [6.737, 3.186, 5.59], [4.325, 5.931, 12.309], [7.482, 0.082, 9.513], [1.851, 8.677, 5.306], [3.684, 0.715, 17.294], [5.108, 2.013, 22.223], [6.909, 4.263, 18.845], [6.812, 5.284, 17.163], [8.698, 8.584, 18.38], [3.357, 0.865, 22.648], [0.412, 1.992, 17.651], [8.454, 6.671, 17.75], [3.354, 9.93, 21.12], [6.86, 9.929, 21.118], [1.629, 4.8, 17.026], [5.107, 3.266, 20.642], [2.596, 1.536, 15.807], [6.86, 8.556, 22.588], [10.358, 8.555, 22.6], [8.618, 8.518, 20.637], [0.503, 7.545, 17.49], [3.355, 6.117, 22.649], [6.88, 9.454, 18.904], [5.108, 0.541, 20.833], [10.355, 4.675, 21.124], [8.607, 5.794, 20.829], [6.858, 0.864, 22.646], [6.827, 4.388, 15.303], [3.461, 5.803, 17.252], [5.107, 7.264, 22.22], [1.692, 8.738, 18.609], [1.599, 8.518, 20.637], [8.61, 3.268, 20.64], [5.07, 9.667, 16.829], [3.446, 9.874, 18.983], [5.466, 1.592, 17.555], [1.606, 0.545, 20.831], [3.354, 4.677, 21.127], [5.106, 5.791, 20.834], [1.625, 3.354, 18.528], [3.283, 4.632, 19.024], [6.859, 3.306, 22.595], [1.873, 9.788, 16.92], [8.609, 0.544, 20.828], [3.151, 2.076, 18.588], [8.854, 4.254, 16.694], [1.606, 3.266, 20.644], [3.353, 8.557, 22.588], [6.857, 6.116, 22.647], [8.609, 2.011, 22.222], [6.857, 4.678, 21.124], [1.179, 7.993, 15.539], [5.108, 8.516, 20.637], [0.575, 9.725, 14.741], [10.349, 9.592, 19.023], [8.075, 2.877, 15.286], [8.427, 9.561, 16.741], [8.095, 1.888, 17.096], [6.856, 1.224, 14.874], [8.609, 7.264, 22.22], [10.431, 6.478, 15.249], [10.353, 3.304, 22.598], [6.868, 0.363, 16.702], [0.794, 0.89, 16.021], [1.604, 7.265, 22.221], [10.347, 4.499, 18.962], [10.354, 6.112, 22.649], [10.357, 9.926, 21.122], [10.357, 0.86, 22.649], [1.605, 5.792, 20.833], [5.038, 8.494, 18.471], [4.895, 4.49, 16.97], [7.371, 5.441, 12.63], [10.209, 5.627, 17.123], [3.357, 3.306, 22.599], [1.606, 2.011, 22.226], [5.875, 1.235, 13.122], [5.32, 5.517, 14.203], [2.18, 10.401, 13.519], [8.724, 3.209, 13.202], [4.932, 3.228, 18.613], [3.23, 7.387, 18.523], [5.607, 6.886, 17.501], [8.718, 3.164, 18.551], [6.377, 2.96, 12.434], [8.946, 6.159, 13.811], [2.876, 7.063, 15.726], [6.629, 6.752, 11.075], [4.798, 4.079, 11.726], [10.054, 1.91, 14.692]]}, "run_times": ["melt and quench of 2 cells with the learned potential PET-MAD, 64 runs (158 atoms): 2,712 to 5,168 s each on 4 vCPUs (AMD EPYC, Intel Xeon).", "r²SCAN relaxation, 124 runs (158 atoms): 103 to 993 s each on 16 vCPUs (AMD EPYC, Intel Xeon).", "HSE06 single point, 3 runs (158 atoms): 887 to 1,082 s each on 16 vCPUs (Intel Xeon)."]}